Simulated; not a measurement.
{"formula": "FeIrAl2", "space_group": "P4/mmm", "property": "relaxed structure and formation energy", "method": {"name": "r²SCAN", "program": "our DFT code", "known_error": "On magnetic metals in our tests, it missed measured formation enthalpies by 0.08 eV per atom and volumes by 2% on average. Its competing phases and elements may have used any of our builds. Put on one zero, their energies agreed within 0.13 meV per atom in nine of ten, but about one magnetic run in fifty ended in another state."}, "notes": ["A learned potential took the relaxation's first steps, and DFT finished it. No distortion of lower symmetry was looked for, except any that an order of spins or orbitals brings, so the crystal may be unstable against one.", "The values with spin–orbit coupling rest on a further run, with no atom moved and the spins started along c. All the others leave it out. In our tests on six compounds, our DFT code and VASP differed by 0.01 eV per atom on average in the coupling's effect on the formation energy.", "The hull is built from a list of measured and predicted phases of these elements, in the same method. Most of those were relaxed by a learned potential and then loosely by DFT, which in a few left the potential's cell as it was.", "In our tests the cohesive energies of 22 transition metals missed by 0.4 eV per atom on average, and a compound carries its elements' errors in proportion.", "The states at the Fermi level are averaged over about 0.1 eV.", "The formation energy is relative to ferromagnetic bcc Fe, fcc Ir and fcc Al.", "r²SCAN puts the magnetic metals Cr, Fe and Co too low in energy beside many of their compounds, so one that has been made can seem unstable, most of all where that element is among its competing phases. In our tests, the formation energies of CoSb, Co₂P, Zr₂Co, HfCo₂, FeGe, FeSi and Cr₃Si lay about 0.1 to 0.2 eV per atom above measured ones, but those of Pt's alloys with Cr or Fe (CrPt₃, FePt, FePt₃ and Fe₃Pt) lay about as far below.", "r²SCAN can give a metal moments that are too large, or that the real one lacks, and can choose the wrong order."], "structure": {"cell": {"a": 2.892, "c": 6.258}, "sites": [["Fe", "1a", 0, 0, 0], ["Ir", "1b", 0, 0, 0.5], ["Al", "2h", 0.5, 0.5, 0.2498]], "relaxed_in": "r²SCAN", "before_relaxation": {"source": "a calculated one from the Alexandria database", "space_group": "P4/mmm", "cell": {"a": 2.946, "c": 5.889}, "sites": [["Fe", "1a", 0, 0, 0], ["Ir", "1b", 0, 0, 0.5], ["Al", "2h", 0.5, 0.5, 0.235]]}}, "values": {"formation_energy_eV_per_atom": -0.62, "energy_above_hull_meV_per_atom": 61, "cohesive_energy_eV_per_atom": 5.36, "band_gap_eV": 0.0, "states_at_fermi_level_per_eV_per_atom": 0.15, "unenhanced_sommerfeld_coefficient_mJ_per_K2_per_mol_of_atoms": 0.36, "density_g_per_cm3": 9.58, "volume_Å3_per_atom": 13.09, "magnetic_order": "antiferromagnetic", "kind_of_order_is_decided_in_this_method": true, "net_moment_μB_per_formula_unit": 0.0, "formation_energy_with_spin_orbit_eV_per_atom": -0.605, "band_gap_with_spin_orbit_eV": 0.0, "states_at_fermi_level_with_spin_orbit_per_eV_per_atom": 0.15, "dimensions_of_bonding": 3, "is_polar": false, "nearest_neighbours_Å": {"Fe–Al": 2.57, "Ir–Al": 2.58}, "neighbours": {"Fe": "8 Al at 2.57 Å and 4 Fe at 2.89 Å", "Ir": "8 Al at 2.58 Å and 4 Ir at 2.89 Å", "Al": "4 Fe at 2.57 Å, 4 Ir at 2.58 Å and 4 Al at 2.89 Å"}, "shortest_distances_of_other_pairs_Å": {"Fe–Ir": 3.13}, "lowest_mixture_of_other_formulas": [{"formula": "Fe2Al", "space_group": "P-3m1", "share_of_atoms": 0.333, "formation_energy_eV_per_atom": -0.227, "structure_is_from": "Alexandria"}, {"formula": "IrAl2", "space_group": "Cmcm", "share_of_atoms": 0.333, "formation_energy_eV_per_atom": -0.881, "structure_is_by_analogy": true}, {"formula": "FeIr5Al6", "space_group": "Cmmm", "share_of_atoms": 0.333, "formation_energy_eV_per_atom": -0.933, "structure_is_from": "Alexandria"}], "energy_above_that_mixture_meV_per_atom": 61}, "notes_on_the_results": {"notes": ["Another structure of this formula, one from the Materials Project in space group Fm-3m, lies 21 meV per atom below the crystal. That structure has a formation energy of −0.640 eV per atom and 12.7 Å³ per atom, and is listed with 4 atoms in its primitive cell. On its own mesh of k-points, that structure's gap is zero in r²SCAN.", "Its electrons could fill whole bands, but these overlap the next by at least 1.08 eV."]}, "run_times": {"relaxation_and_ground_state": ["The learned potential PET-OMat, first guess at the structure, which DFT may not use (4 atoms): 11 s on 4 vCPUs (AMD EPYC).", "Our DFT code, r²SCAN single point, 24 runs: from 5 s (4 atoms, 576 k-points, light settings) to 23 s (16 atoms, 150 k-points, spin-polarised, light settings) on 4 vCPUs (AMD EPYC), summing to 4.0 min.", "Our DFT code, r²SCAN single point, 4 runs (spin-polarised): from 8 s (8 atoms, 864 k-points) to 12 s (16 atoms, 192 k-points, light settings) on 16 vCPUs (AMD EPYC), summing to 40 s.", "Our DFT code, r²SCAN relaxation (4 atoms, 810 k-points, spin-polarised, 5 steps): 12 s on 4 vCPUs (AMD EPYC).", "Our DFT code, r²SCAN relaxation, 9 runs (spin-polarised): from 7 s (8 atoms, 392 k-points, 6 steps) to 30 s (8 atoms, 864 k-points, 5 steps) on 16 vCPUs, summing to 2.2 min.", "Our DFT code, r²SCAN single point (8 atoms, 288 k-points, spin-polarised, light settings): 20 s on 4 vCPUs (AMD EPYC).", "Our DFT code, r²SCAN relaxation, with its SCF unconverged (4 atoms, 648 k-points, spin-polarised): 43 s on 4 vCPUs (AMD EPYC).", "Our DFT code, r²SCAN relaxation (4 atoms, 648 k-points, spin-polarised, 9 steps): 87 s on 16 vCPUs (AMD EPYC).", "Our DFT code, r²SCAN single point with band energies (8 atoms, 810 k-points, bands at 205 k-points, spin-polarised): 11 s on 16 vCPUs (AMD EPYC).", "Our DFT code, r²SCAN single point with density of states (8 atoms, 245 k-points, 1,960-point k-mesh for the density of states, spin-polarised): 9 s on 16 vCPUs (AMD EPYC).", "Our DFT code, r²SCAN+SOC single point with density of states (8 atoms, 245 k-points, 1,960-point k-mesh for the density of states): 20 s on 16 vCPUs (AMD EPYC).", "Together these used 1.7 vCPU-hours."]}}